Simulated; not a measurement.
{"formula": "Sr2Mg4InGe3", "space_group": "P-4m2", "property": "Bader charges", "method": {"name": "r²SCAN, with Bader's analysis of the density", "program": "our DFT code", "known_error": "In our tests on over 100 crystals, our DFT code's and VASP's mean charges of an element differed by 0.01 e in the median, and by about 0.3 e at most, in perchlorates, where our DFT code's match a calculation with all the electrons."}, "notes": ["Sites are numbered by element in the order of the structure's list, and are given only where an element's atoms differ by 0.05 e or more.", "A Bader charge is not an oxidation state: in a salt it's usually smaller, and in an alloy it also counts how the atoms share the space.", "Our own script averages the atoms' charges, and gives any maximum of the density on a bond between two like atoms of a non-metal or metalloid to those atoms.", "Electrons between the atoms, as in an electride, count as an atom's unless the density has a maximum there."], "values": {"mean_charges_e": {"Sr": 1.36, "Mg": 1.47, "In": -1.28, "Ge": -2.44}, "charges_of_unlike_sites_e": {"Mg1": 1.51, "Mg2": 1.51, "Mg3": 1.43, "Ge1": -1.66, "Ge2": -2.83}, "mean_basin_volumes_Å3": {"Sr": 21.3, "Mg": 7.7, "In": 37.7, "Ge": 44.0}}, "structure": {"cell": {"a": 4.564, "c": 11.673}, "sites": [["Sr", "2g", 0, 0.5, 0.2443], ["Mg", "1a", 0, 0, 0], ["Mg", "1b", 0.5, 0.5, 0], ["Mg", "2g", 0, 0.5, 0.6425], ["In", "1c", 0.5, 0.5, 0.5], ["Ge", "1d", 0, 0, 0.5], ["Ge", "2g", 0, 0.5, 0.8667]], "relaxed_in": "r²SCAN", "starting_structure": "a calculated one from the Alexandria database"}, "ground_state": {"method": "r²SCAN", "program": "our DFT code", "energy_above_hull_meV_per_atom": 57, "magnetic_order": "none"}, "run_times": {"this_property": ["Our DFT code, r²SCAN single point with Bader charges (10 atoms, 384 k-points): 42 s on 4 vCPUs (AMD EPYC)."]}}